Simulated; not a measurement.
{"formula": "AmZnSbO", "space_group": "P4/nmm", "property": "optical response and colour of a metal", "method": {"name": "r²SCAN", "program": "dft", "known_error": "In our tests on 21 metals, its reflectance near 633 nm missed the measured one by 4 percentage points in the median, but by 19 to 28 in copper, TiN and AuAl₂, and in an earlier test by 38 in VN."}, "notes": ["The spectrum is that of independent particles, without local fields or spin–orbit coupling. The free electrons' damping isn't calculated, but taken as 0.1 eV. The transitions between bands are smeared by 0.1 eV, and their lifetimes, which would smooth peaks and dips, are left out.", "A reflectance is a flat surface's at normal incidence, and the colour is that of its mirror reflection in daylight. They and ε are means over polarisations. The film is free-standing and has that mean ε, and the sunlight is AM1.5G. The sphere is far smaller than the wavelength, and a value for a range is a mean over photon energy.", "The lowest plasmon is taken as the first energy at which ε₁ rises through zero with an ε₂ under 2, or under 5 if that zero is sharp. The strongest peak of energy loss can lie far higher. Over 8 eV ε₁ often grazes zero, so the plasmon can be many eV wide, and another zero could have counted. Its energy hasn't been tested against measurement.", "The remaining notes are on the crystal's structure and ground state.", "Nearly all the compounds of Am from which the hull is built are copies of like elements' compounds, so a missing competing phase is likelier than usual.", "A partly filled 5f shell has several states in r²SCAN, and a calculation can end in one that is up to 0.1 eV per atom above the lowest, with another gap and another ranking of the magnetic orders. In our tests, r²SCAN's volumes for metals with moments on americium ran from 4 to 15% too large. In our tests against measurement, r²SCAN bound trivalent americium too weakly, by about 0.8 eV for each Am atom, and tetravalent by 0.4. So it can make americium divalent where it really isn't.", "The ground state's moments on americium are the spins alone, without the orbital moments that spin–orbit coupling brings. In trivalent americium, the usual kind, the orbital moment cancels the spin, so americium may really have no moment.", "DFT can miss strong correlation in the 5f bands of americium, so the real states at the Fermi level may be quite different.", "r²SCAN can give a metal moments that are too large, or that the real one lacks, and can choose the wrong order."], "caution": "The crystal's structure or ground state is in some doubt; see the notes after the results.", "values": {"unscreened_plasma_energy_of_free_electrons_eV": 2.55, "least_unscreened_plasma_energy_over_polarisations_eV": 0.66, "polarisation_of_plasmon_and_onset": "across c", "lowest_plasmon_eV": 9.93, "interband_onset_eV": null, "reflectance_percent": {"450 nm": 33, "550 nm": 33, "633 nm": 30, "650 nm": 29}, "permittivity_at_633_nm": {"ε1": 10, "ε2": 4.3}, "interband_ε2": {"0.5 eV": 38, "0.75 eV": 15, "1 eV": 6.7, "1.25 eV": 3.6, "1.5 eV": 3.2, "2 eV": 4.6, "3 eV": 7.6, "5 eV": 8.6}, "colour_CIELAB": {"L*": 64, "a*": -3, "b*": -2, "C*": 3}, "sunlight_absorbed_by_an_opaque_piece_percent": 63, "daylight_through_a_10_nm_film_percent": 49, "width_of_hyperbolic_range_eV": 0.35, "absorption_of_a_small_sphere_in_water_um2_per_um3": {"400 to 700 nm": 7.2, "700 to 1350 nm": 11}, "mean_interband_ε2_from_800_to_2500_nm": 11}, "structure": {"origin_choice": 2, "cell": {"a": 4.092, "c": 9.951}, "sites": [["Am", "2c", 0.25, 0.25, 0.3857], ["Zn", "2a", 0.75, 0.25, 0], ["Sb", "2c", 0.25, 0.25, 0.8219], ["O", "2b", 0.75, 0.25, 0.5]], "relaxed_in": "r²SCAN", "starting_structure": "a guess, made by putting other elements into another crystal's structure, with its cell estimated from like compounds, by learned potentials and a fit to DFT's volumes"}, "ground_state": {"method": "r²SCAN", "program": "dft", "energy_above_hull_meV_per_atom": 0, "magnetic_order": "ferromagnetic"}, "notes_on_the_results": {"notes": ["The free electrons' plasma energy is 2.55 eV (3.1 across c and 0.7 along c). The plasmon is given for light polarised across c, where the crystal conducts best. That polarisation's ε₁ first rises through zero at 1.35 eV, but with an ε₂ of 3.1 that is too damped to count as a plasmon. With such a loss a zero counts only if its width is under a fifth of its energy, and this one's width is 0.31 eV. The lowest zero that is sharp, or has little loss, is the plasmon at 9.93 eV.", "Up to 8 eV, the mean ε₂ of the transitions between bands has a local peak of 21 at 4.1 eV. For light polarised across c, the ε₂ of the transitions between bands is already over 1 at 0.3 eV, the lowest energy that is looked at, so no onset is given. A clear window, in which it stays under 1 just above the plasmon, is looked for only where the plasmon lies under 5 eV.", "At 633 nm, depending on the polarisation, it reflects 28% across c and 34% along c, a contrast of 6 points.", "Between 0.5 and 5 eV, a small sphere of it in water absorbs with its most prominent peak at 1.23 eV, where its cross-section for each volume is 27 μm² per μm³ and ε is −3.1 + 3.3i for the polarisation that absorbs most. By 5 eV that cross-section has risen further, to 53. The sphere's plasmon needs ε₁ near −3.5 and a small ε₂.", "From 0.87 eV to 1.22 eV the crystal is hyperbolic: ε₁ is negative for one polarisation and positive for another, and in both larger in size than ε₂. The loss matters least at 1.12 eV, where ε is −7.3 + 4.8i across c and 9.6 + 4.6i along c. Its lower end is set by the positive ε₁, and just beyond it ε is 6.5 + 6.6i along c. Its upper end is set by the negative ε₁, and just beyond it ε is −3.1 + 3.3i across c.", "These are the figures of the magnetic order that is given, and can change much with that order. The plasma energy and colour can be far off if the moments are false. Correlation, which makes the electrons of a narrow f band heavier, is left out, so the real plasma energies are probably lower. Local fields would change ε most for light polarised perpendicular to its layers. r²SCAN misplaces the f levels of Am, so the transitions from or to them are unreliable.", "The remaining notes are on the crystal's structure and ground state.", "Spin–orbit coupling takes the ground state's density of states at the Fermi level from 0.60 to 0.85 per eV per atom. So large a change may come from a sharp peak, and is then unreliable."]}, "run_times": {"this_property": ["r²SCAN single point with independent-particle optics (8 atoms, 576 k-points, 72 empty bands, k·p interpolation between the k-points, spin-polarised): 57 min on 4 vCPUs (Intel Xeon)."]}}